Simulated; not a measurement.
{"series": "the step X• + H₂O → X–OH + H (X is the site's own atom), at the dangling bonds in a stack of nitrided SiO₂ on 4H-SiC(11-20)", "what_changes": "the site", "about": "These values are gathered from the members' own records, and the series may have further members that aren't given here. A pair of members is compared in the methods that have both. The methods disagree on it if two put it in opposite orders, each by more than any stated margin, and it's otherwise too close to tell if one is within that margin. Signs are counted likewise. A percentage is null where the mean size is within the margin. Agreement between methods doesn't show that they're right.", "quantities": [{"quantity": "the barrier from the start, in eV", "methods_and_checks": ["Plane-wave PAW DFT, with waves that fade out about a cutoff of 510 eV and end at 561, the one k-point (¼, ¼, ¼) and 0.01 eV of Gaussian smearing. A learned potential proposed each route, and r²SCAN and HSE06 each relaxed its ends and its elastic band, unless a member's note says otherwise. The other hybrids are single points on HSE06's path, and the other functionals on r²SCAN's. Each member has its own lowest route, so the partner atoms can differ, as well as what the series changes. A route has a start and an end. Each is this route's own local minimum, with the reactants or the products side by side, and their lowest form can lie well under it. A site alone was relaxed once from the clean stack's structure, with no search for lower forms. Against 10 measured activation energies of H₂'s reaction with dangling bonds and of the H's loss, with zero-point terms, HSE06 was 0.35 eV off on average (16% of their size). That missed our marks, but beat predicting no change between like cases. The others' mean misses were: HISS 0.36 eV (17%), r²SCAN 0.39 eV (18%). At the Si and Ge of a channel, its barriers counted from H₂ in the gas were on average 0.33 eV too low (21%), and its energies to free an H atom 0.48 eV too high (18%). Some of the measured barriers count from H₂ dissolved in the oxide, which could move that first error by 0.1 eV (6%) either way. Those are all in Si, SiGe, SiC or SiO₂, and no other material's, passivant's or step's energy was checked."], "members": [{"member": "a dangling bond on Si, backed by two C and one N, at H162, 0.6 Å into the 4H-SiC from interface 1, 4H-SiC(11-20) under nitrided SiO₂", "note": "In HSE06 and r²SCAN the step between the relaxed ends differs from its name, as Si157–O252 is bonded at both ends. In r²SCAN another route's start, with the reactants placed otherwise, lies 0.05 eV under this one's, so the barrier from there is that much higher.", "HSE06": 0.88, "HISS": 0.95, "LC-ωPBE": 1.04, "r²SCAN": 0.73, "r²SCAN+rVV10": 0.71, "RPBE": 0.81}, {"member": "a dangling bond on Si, backed by two C and one N, at H164, 0.6 Å into the 4H-SiC from interface 2, 4H-SiC(11-20) under nitrided SiO₂", "note": "In HSE06 and r²SCAN the step between the relaxed ends differs from its name, as Si1–O252 is bonded at both ends. In HSE06 and r²SCAN the program warned that an end may lie above its minimum, which would make the barrier from it too low. In HSE06 the path dips at least 0.06 eV under its start on that side of the top, so the barrier from that dip is higher. In r²SCAN another route's start, with the reactants placed otherwise, lies 0.09 eV under this one's, so the barrier from there is that much higher.", "HSE06": 0.92, "HISS": 1.01, "LC-ωPBE": 0.99, "r²SCAN": 0.84, "r²SCAN+rVV10": 0.83, "RPBE": 0.8}], "agreement": {"margin": 0.05, "all methods": {"on_each_member's_sign": {"agree": 2, "disagree": 0}, "on_each_pair's_order": {"agree": 0, "disagree": 0, "too_close_to_tell": 1}}, "HISS against HSE06": {"on_each_member's_sign": {"agree": 2, "disagree": 0}, "on_each_pair's_order": {"agree": 0, "disagree": 0, "too_close_to_tell": 1}, "mean_difference": 0.08, "mean_absolute_difference_as_percent_of_the_mean_size": 8.9, "mean_absolute_difference_in_changes_between_members_as_percent_of_their_mean_size": null}, "LC-ωPBE against HSE06": {"on_each_member's_sign": {"agree": 2, "disagree": 0}, "on_each_pair's_order": {"agree": 0, "disagree": 0, "too_close_to_tell": 1}, "mean_difference": 0.115, "mean_absolute_difference_as_percent_of_the_mean_size": 12.8, "mean_absolute_difference_in_changes_between_members_as_percent_of_their_mean_size": null}, "r²SCAN against HSE06": {"on_each_member's_sign": {"agree": 2, "disagree": 0}, "on_each_pair's_order": {"agree": 0, "disagree": 0, "too_close_to_tell": 1}, "mean_difference": -0.115, "mean_absolute_difference_as_percent_of_the_mean_size": 12.8, "mean_absolute_difference_in_changes_between_members_as_percent_of_their_mean_size": null}, "r²SCAN+rVV10 against HSE06": {"on_each_member's_sign": {"agree": 2, "disagree": 0}, "on_each_pair's_order": {"agree": 0, "disagree": 0, "too_close_to_tell": 1}, "mean_difference": -0.13, "mean_absolute_difference_as_percent_of_the_mean_size": 14.4, "mean_absolute_difference_in_changes_between_members_as_percent_of_their_mean_size": null}, "RPBE against HSE06": {"on_each_member's_sign": {"agree": 2, "disagree": 0}, "on_each_pair's_order": {"agree": 0, "disagree": 0, "too_close_to_tell": 1}, "mean_difference": -0.095, "mean_absolute_difference_as_percent_of_the_mean_size": 10.6, "mean_absolute_difference_in_changes_between_members_as_percent_of_their_mean_size": null}}}, {"quantity": "the reverse barrier, in eV", "methods_and_checks": ["Plane-wave PAW DFT, with waves that fade out about a cutoff of 510 eV and end at 561, the one k-point (¼, ¼, ¼) and 0.01 eV of Gaussian smearing. A learned potential proposed each route, and r²SCAN and HSE06 each relaxed its ends and its elastic band, unless a member's note says otherwise. The other hybrids are single points on HSE06's path, and the other functionals on r²SCAN's. Each member has its own lowest route, so the partner atoms can differ, as well as what the series changes. A route has a start and an end. Each is this route's own local minimum, with the reactants or the products side by side, and their lowest form can lie well under it. A site alone was relaxed once from the clean stack's structure, with no search for lower forms. Against 10 measured activation energies of H₂'s reaction with dangling bonds and of the H's loss, with zero-point terms, HSE06 was 0.35 eV off on average (16% of their size). That missed our marks, but beat predicting no change between like cases. The others' mean misses were: HISS 0.36 eV (17%), r²SCAN 0.39 eV (18%). At the Si and Ge of a channel, its barriers counted from H₂ in the gas were on average 0.33 eV too low (21%), and its energies to free an H atom 0.48 eV too high (18%). Some of the measured barriers count from H₂ dissolved in the oxide, which could move that first error by 0.1 eV (6%) either way. Those are all in Si, SiGe, SiC or SiO₂, and no other material's, passivant's or step's energy was checked."], "members": [{"member": "a dangling bond on Si, backed by two C and one N, at H162, 0.6 Å into the 4H-SiC from interface 1, 4H-SiC(11-20) under nitrided SiO₂", "note": "In HSE06 and r²SCAN the step between the relaxed ends differs from its name, as Si157–O252 is bonded at both ends. In r²SCAN another route's start, with the reactants placed otherwise, lies 0.05 eV under this one's, so the barrier from there is that much higher.", "HSE06": 0.9, "HISS": 1.16, "LC-ωPBE": 1.32, "r²SCAN": 0.88, "r²SCAN+rVV10": 0.87, "RPBE": 0.61}, {"member": "a dangling bond on Si, backed by two C and one N, at H164, 0.6 Å into the 4H-SiC from interface 2, 4H-SiC(11-20) under nitrided SiO₂", "note": "In HSE06 and r²SCAN the step between the relaxed ends differs from its name, as Si1–O252 is bonded at both ends. In HSE06 and r²SCAN the program warned that an end may lie above its minimum, which would make the barrier from it too low. In HSE06 the path dips at least 0.06 eV under its start on that side of the top, so the barrier from that dip is higher. In r²SCAN another route's start, with the reactants placed otherwise, lies 0.09 eV under this one's, so the barrier from there is that much higher.", "HSE06": 0.71, "HISS": 0.96, "LC-ωPBE": 1.01, "r²SCAN": 0.79, "r²SCAN+rVV10": 0.79, "RPBE": 0.48}], "agreement": {"margin": 0.05, "all methods": {"on_each_member's_sign": {"agree": 2, "disagree": 0}, "on_each_pair's_order": {"agree": 1, "disagree": 0}}, "HISS against HSE06": {"on_each_member's_sign": {"agree": 2, "disagree": 0}, "on_each_pair's_order": {"agree": 1, "disagree": 0}, "mean_difference": 0.255, "mean_absolute_difference_as_percent_of_the_mean_size": 31.7, "mean_absolute_difference_in_changes_between_members_as_percent_of_their_mean_size": 5.3}, "LC-ωPBE against HSE06": {"on_each_member's_sign": {"agree": 2, "disagree": 0}, "on_each_pair's_order": {"agree": 1, "disagree": 0}, "mean_difference": 0.36, "mean_absolute_difference_as_percent_of_the_mean_size": 44.7, "mean_absolute_difference_in_changes_between_members_as_percent_of_their_mean_size": 63.2}, "r²SCAN against HSE06": {"on_each_member's_sign": {"agree": 2, "disagree": 0}, "on_each_pair's_order": {"agree": 1, "disagree": 0}, "mean_difference": 0.03, "mean_absolute_difference_as_percent_of_the_mean_size": 6.2, "mean_absolute_difference_in_changes_between_members_as_percent_of_their_mean_size": 52.6}, "r²SCAN+rVV10 against HSE06": {"on_each_member's_sign": {"agree": 2, "disagree": 0}, "on_each_pair's_order": {"agree": 1, "disagree": 0}, "mean_difference": 0.025, "mean_absolute_difference_as_percent_of_the_mean_size": 6.8, "mean_absolute_difference_in_changes_between_members_as_percent_of_their_mean_size": 57.9}, "RPBE against HSE06": {"on_each_member's_sign": {"agree": 2, "disagree": 0}, "on_each_pair's_order": {"agree": 1, "disagree": 0}, "mean_difference": -0.26, "mean_absolute_difference_as_percent_of_the_mean_size": 32.3, "mean_absolute_difference_in_changes_between_members_as_percent_of_their_mean_size": 31.6}}}, {"quantity": "the reaction energy, in eV", "methods_and_checks": ["Plane-wave PAW DFT, with waves that fade out about a cutoff of 510 eV and end at 561, the one k-point (¼, ¼, ¼) and 0.01 eV of Gaussian smearing. A learned potential proposed each route, and r²SCAN and HSE06 each relaxed its ends and its elastic band, unless a member's note says otherwise. The other hybrids are single points on HSE06's path, and the other functionals on r²SCAN's. Each member has its own lowest route, so the partner atoms can differ, as well as what the series changes. A route has a start and an end. Each is this route's own local minimum, with the reactants or the products side by side, and their lowest form can lie well under it. A site alone was relaxed once from the clean stack's structure, with no search for lower forms. Against 10 measured activation energies of H₂'s reaction with dangling bonds and of the H's loss, with zero-point terms, HSE06 was 0.35 eV off on average (16% of their size). That missed our marks, but beat predicting no change between like cases. The others' mean misses were: HISS 0.36 eV (17%), r²SCAN 0.39 eV (18%). At the Si and Ge of a channel, its barriers counted from H₂ in the gas were on average 0.33 eV too low (21%), and its energies to free an H atom 0.48 eV too high (18%). Some of the measured barriers count from H₂ dissolved in the oxide, which could move that first error by 0.1 eV (6%) either way. Those are all in Si, SiGe, SiC or SiO₂, and no other material's, passivant's or step's energy was checked."], "members": [{"member": "a dangling bond on Si, backed by two C and one N, at H162, 0.6 Å into the 4H-SiC from interface 1, 4H-SiC(11-20) under nitrided SiO₂", "note": "In HSE06 and r²SCAN the step between the relaxed ends differs from its name, as Si157–O252 is bonded at both ends. In r²SCAN another route's start, with the reactants placed otherwise, lies 0.05 eV under this one's, so the barrier from there is that much higher.", "HSE06": -0.02, "HISS": -0.21, "LC-ωPBE": -0.28, "r²SCAN": -0.15, "r²SCAN+rVV10": -0.16, "RPBE": 0.2}, {"member": "a dangling bond on Si, backed by two C and one N, at H164, 0.6 Å into the 4H-SiC from interface 2, 4H-SiC(11-20) under nitrided SiO₂", "note": "In HSE06 and r²SCAN the step between the relaxed ends differs from its name, as Si1–O252 is bonded at both ends. In HSE06 and r²SCAN the program warned that an end may lie above its minimum, which would make the barrier from it too low. In HSE06 the path dips at least 0.06 eV under its start on that side of the top, so the barrier from that dip is higher. In r²SCAN another route's start, with the reactants placed otherwise, lies 0.09 eV under this one's, so the barrier from there is that much higher.", "HSE06": 0.21, "HISS": 0.05, "LC-ωPBE": -0.03, "r²SCAN": 0.06, "r²SCAN+rVV10": 0.04, "RPBE": 0.33}], "agreement": {"margin": 0.05, "all methods": {"on_each_member's_sign": {"agree": 0, "disagree": 1, "too_close_to_tell": 1}, "on_each_pair's_order": {"agree": 1, "disagree": 0}}, "HISS against HSE06": {"on_each_member's_sign": {"agree": 0, "disagree": 0, "too_close_to_tell": 2}, "on_each_pair's_order": {"agree": 1, "disagree": 0}, "mean_difference": -0.175, "mean_absolute_difference_as_percent_of_the_mean_size": 152.2, "mean_absolute_difference_in_changes_between_members_as_percent_of_their_mean_size": 13.0}, "LC-ωPBE against HSE06": {"on_each_member's_sign": {"agree": 0, "disagree": 0, "too_close_to_tell": 2}, "on_each_pair's_order": {"agree": 1, "disagree": 0}, "mean_difference": -0.25, "mean_absolute_difference_as_percent_of_the_mean_size": 217.4, "mean_absolute_difference_in_changes_between_members_as_percent_of_their_mean_size": 8.7}, "r²SCAN against HSE06": {"on_each_member's_sign": {"agree": 1, "disagree": 0, "too_close_to_tell": 1}, "on_each_pair's_order": {"agree": 1, "disagree": 0}, "mean_difference": -0.14, "mean_absolute_difference_as_percent_of_the_mean_size": 121.7, "mean_absolute_difference_in_changes_between_members_as_percent_of_their_mean_size": 8.7}, "r²SCAN+rVV10 against HSE06": {"on_each_member's_sign": {"agree": 0, "disagree": 0, "too_close_to_tell": 2}, "on_each_pair's_order": {"agree": 1, "disagree": 0}, "mean_difference": -0.155, "mean_absolute_difference_as_percent_of_the_mean_size": 134.8, "mean_absolute_difference_in_changes_between_members_as_percent_of_their_mean_size": 13.0}, "RPBE against HSE06": {"on_each_member's_sign": {"agree": 1, "disagree": 0, "too_close_to_tell": 1}, "on_each_pair's_order": {"agree": 1, "disagree": 0}, "mean_difference": 0.17, "mean_absolute_difference_as_percent_of_the_mean_size": 147.8, "mean_absolute_difference_in_changes_between_members_as_percent_of_their_mean_size": 43.5}}}, {"quantity": "the top's height over the separated reactants, with the site neutral, any molecule in the gas and any carrier at the band edge of 4H-SiC, in eV", "methods_and_checks": ["Plane-wave PAW DFT, with waves that fade out about a cutoff of 510 eV and end at 561, the one k-point (¼, ¼, ¼) and 0.01 eV of Gaussian smearing. A learned potential proposed each route, and r²SCAN and HSE06 each relaxed its ends and its elastic band, unless a member's note says otherwise. The other hybrids are single points on HSE06's path, and the other functionals on r²SCAN's. Each member has its own lowest route, so the partner atoms can differ, as well as what the series changes. A route has a start and an end. Each is this route's own local minimum, with the reactants or the products side by side, and their lowest form can lie well under it. A site alone was relaxed once from the clean stack's structure, with no search for lower forms. Against 10 measured activation energies of H₂'s reaction with dangling bonds and of the H's loss, with zero-point terms, HSE06 was 0.35 eV off on average (16% of their size). That missed our marks, but beat predicting no change between like cases. The others' mean misses were: HISS 0.36 eV (17%), r²SCAN 0.39 eV (18%). At the Si and Ge of a channel, its barriers counted from H₂ in the gas were on average 0.33 eV too low (21%), and its energies to free an H atom 0.48 eV too high (18%). Some of the measured barriers count from H₂ dissolved in the oxide, which could move that first error by 0.1 eV (6%) either way. Those are all in Si, SiGe, SiC or SiO₂, and no other material's, passivant's or step's energy was checked."], "members": [{"member": "a dangling bond on Si, backed by two C and one N, at H162, 0.6 Å into the 4H-SiC from interface 1, 4H-SiC(11-20) under nitrided SiO₂", "note": "In HSE06 and r²SCAN the step between the relaxed ends differs from its name, as Si157–O252 is bonded at both ends. In r²SCAN another route's start, with the reactants placed otherwise, lies 0.05 eV under this one's, so the barrier from there is that much higher.", "HSE06": 0.93, "HISS": 1.03, "LC-ωPBE": 1.21, "r²SCAN": 0.6, "r²SCAN+rVV10": 0.36, "RPBE": 1.24}, {"member": "a dangling bond on Si, backed by two C and one N, at H164, 0.6 Å into the 4H-SiC from interface 2, 4H-SiC(11-20) under nitrided SiO₂", "note": "In HSE06 and r²SCAN the step between the relaxed ends differs from its name, as Si1–O252 is bonded at both ends. In HSE06 and r²SCAN the program warned that an end may lie above its minimum, which would make the barrier from it too low. In HSE06 the path dips at least 0.06 eV under its start on that side of the top, so the barrier from that dip is higher. In r²SCAN another route's start, with the reactants placed otherwise, lies 0.09 eV under this one's, so the barrier from there is that much higher.", "HSE06": 0.89, "HISS": 0.99, "LC-ωPBE": 1.08, "r²SCAN": 0.64, "r²SCAN+rVV10": 0.42, "RPBE": 1.26}], "agreement": {"margin": 0.05, "all methods": {"on_each_member's_sign": {"agree": 2, "disagree": 0}, "on_each_pair's_order": {"agree": 0, "disagree": 1}}, "HISS against HSE06": {"on_each_member's_sign": {"agree": 2, "disagree": 0}, "on_each_pair's_order": {"agree": 0, "disagree": 0, "too_close_to_tell": 1}, "mean_difference": 0.1, "mean_absolute_difference_as_percent_of_the_mean_size": 11.0, "mean_absolute_difference_in_changes_between_members_as_percent_of_their_mean_size": null}, "LC-ωPBE against HSE06": {"on_each_member's_sign": {"agree": 2, "disagree": 0}, "on_each_pair's_order": {"agree": 0, "disagree": 0, "too_close_to_tell": 1}, "mean_difference": 0.235, "mean_absolute_difference_as_percent_of_the_mean_size": 25.8, "mean_absolute_difference_in_changes_between_members_as_percent_of_their_mean_size": null}, "r²SCAN against HSE06": {"on_each_member's_sign": {"agree": 2, "disagree": 0}, "on_each_pair's_order": {"agree": 0, "disagree": 0, "too_close_to_tell": 1}, "mean_difference": -0.29, "mean_absolute_difference_as_percent_of_the_mean_size": 31.9, "mean_absolute_difference_in_changes_between_members_as_percent_of_their_mean_size": null}, "r²SCAN+rVV10 against HSE06": {"on_each_member's_sign": {"agree": 2, "disagree": 0}, "on_each_pair's_order": {"agree": 0, "disagree": 0, "too_close_to_tell": 1}, "mean_difference": -0.52, "mean_absolute_difference_as_percent_of_the_mean_size": 57.1, "mean_absolute_difference_in_changes_between_members_as_percent_of_their_mean_size": null}, "RPBE against HSE06": {"on_each_member's_sign": {"agree": 2, "disagree": 0}, "on_each_pair's_order": {"agree": 0, "disagree": 0, "too_close_to_tell": 1}, "mean_difference": 0.34, "mean_absolute_difference_as_percent_of_the_mean_size": 37.4, "mean_absolute_difference_in_changes_between_members_as_percent_of_their_mean_size": null}}}]}